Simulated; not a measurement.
{"fragment": "Al", "formula": "Al", "face": "η₂-CuAl(001)", "about": "Part of a network of reactions for the thermal atomic layer deposition of CuAl on itself. The slab was cut from the crystal at rev-vdW-DF2's lattice (a = 12.064, b = 4.085, c = 6.914 Å), and is 11.3 Å thick, with its lowest 70% of atoms held and Al and Cu outermost. That cell is monoclinic, with β = 124.9°. In rev-vdW-DF2 it had the lowest surface energy of 43 endings of 6 low-index faces that aren't polar, each in its smallest cell, at chemical potentials midway between those of the film's equilibria with its two neighbouring solids. In rev-vdW-DF2's tests of this slab with Cl, CO and an adatom, a finer k-mesh than the energies' moved an energy of adsorption by up to 0.02 eV (1.6%), a wider cell (where the site was the same) by 0.01 eV (1.1%), and more held layers by 0.05 eV (3.6%), where the percentages are of those energies' mean size. The film is taken to be this form of the crystal, though it may grow in another, or be amorphous.", "method": "Plane-wave PAW DFT. rev-vdW-DF2 made the structures and vibrations, from starts that learned potentials proposed, and r²SCAN+rVV10, optB88-vdW and RPBE are single points on those structures. optB88-vdW is close kin to rev-vdW-DF2, so their agreement shows little, and RPBE has no dispersion, so it binds large fragments too weakly. A star marks what is adsorbed. Each fragment is alone in its cell on a clean face, where a film that grows is crowded and rough. Energies are electronic, with no zero-point energy unless they say so. The slab is Al60Cu55, with its lowest 80 atoms held, in a cell of 1.23 nm² by 27.5 Å, with a dipole correction. Its k-mesh is 2×2 shifted for structures and 3×3 shifted for energies, which are extrapolated from a Gaussian smearing of 0.2 eV. Each energy had a search for lower electronic states. rev-vdW-DF2's also tested for a magnet, and the other methods have spin only where it found one. Free molecules and solids were relaxed in rev-vdW-DF2 too, in cells and meshes of their own, and each method has one cutoff for them and the slab. Atoms count as bonded within 1.22 times the sum of their covalent radii plus 0.1 Å, and hollows of different stacking aren't told apart. Wavenumbers are with the slab held still, so by the reduced mass the stretch of a bond to one of its atoms is too low, by up to about half where that atom is much the lighter.", "search": "The learned potential PET-MAD relaxed 32 starts, which were made by docking it at random sites. Another learned potential relaxed 48 more starts. DFT relaxed 2 of the proposed structures.", "known_errors": ["Against 9 binding energies of H, O and small molecules on Ru, Rh and Ir, derived from measurements, the mean absolute error was 0.33 eV (29% of the mean size) in rev-vdW-DF2, 0.49 (43%) in r²SCAN+rVV10, 0.33 (29%) in optB88-vdW and 0.29 (25%) in RPBE. In rev-vdW-DF2, all of them were too strong. RPBE's error is mostly that of NH₃ and two alkanes, which it binds too weakly or not at all. In rev-vdW-DF2, 7 differences between them of over 0.2 eV (0.61 on average) were 25% off, and 100% had the right sign. So rev-vdW-DF2 missed our pass mark (0.2 eV and 25%, with differences under 50% off and 85% right in sign). Trends between faces are barely tested. No measured case had a halogen, a precursor or a large ligand, or was on Mo or a compound.", "A random 75 early fragments were searched again, about three times as hard and from another seed. In rev-vdW-DF2 that found a state over 0.1 eV lower (3% of a mean formation energy) in 6 of them, by at most 0.8 eV. The larger ones among them had had about 50 to 65 starts on PET-MAD, where later ones have 112."], "formation_energy_eV": {"reaction": "Al(solid) → Al*", "rev-vdW-DF2": 0.15, "r²SCAN+rVV10": 0.38, "optB88-vdW": 0.03, "RPBE": 0.23, "range": "0.35 eV, 177% of their mean size (0.35 eV without RPBE)", "signs": "too near zero to tell"}, "in_rev-vdW-DF2": {"bonded": "Al to 3 Al and 2 Cu", "bonds_to_the_slab_Å": {"Al1–Al(s)": [2.61, 2.61, 2.63], "Al1–Cu(s)": [2.7, 2.84]}, "bader_charge_e": 0.25, "work_function_eV": {"clean": 4.09, "with_it": 4.27}, "d_band_centre_of_the_bonded_atoms_when_clean_eV": -3.59, "largest_move_of_a_slab_atom_Å": 0.4, "wavenumbers_cm-1": "193 208 209", "poses_and_their_eV_above_it_on_the_structures_mesh": [["Al to 3 Al and 2 Cu", 0.0], ["Al to 2 Al and 2 Cu", 0.63]], "structure_Å": "Al1 0.00 0.00 1.52; Cu(s) -0.05 -0.08 -1.32; Al(s) 1.15 1.95 0.18; Cu(s) -1.13 -1.91 -0.01; Al(s) -2.21 0.38 0.18; Al(s) 1.40 -1.75 0.18"}, "run_times": ["a search for a fragment's poses with the learned potential PET-MAD (116 atoms): 134 s on 16 vCPUs (Intel Xeon).", "relaxations with a learned potential, and not DFT (116 atoms): 4 s on one shared H100.", "rev-vdW-DF2 relaxation of a slab, 3 runs (115 to 116 atoms): 58 to 214 s each on 16 vCPUs (AMD EPYC, Intel Xeon).", "rev-vdW-DF2 single point on a slab, with a search for lower electronic states, 3 runs (115 to 116 atoms): 61 to 696 s each on 16 vCPUs (AMD EPYC, Intel Xeon).", "r²SCAN+rVV10 single point on a slab, with a search for lower electronic states, 2 runs (115 to 116 atoms): 171 to 563 s each on 16 vCPUs (AMD EPYC, Intel Xeon).", "optB88-vdW single point on a slab, with a search for lower electronic states, 2 runs (115 to 116 atoms): 98 to 266 s each on 16 vCPUs (AMD EPYC, Intel Xeon).", "RPBE single point on a slab, with a search for lower electronic states, 2 runs (115 to 116 atoms): 43 to 47 s each on 16 vCPUs (AMD EPYC).", "rev-vdW-DF2 force constants of an adsorbate by finite differences in the DFT code (116 atoms): 417 s on 16 vCPUs (Intel Xeon)."]}